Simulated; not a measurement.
{"film": "amorphous In–Ga–Zn oxide (In:Ga:Zn = 2:1:2)", "defect": "one H in an oxygen vacancy", "method": "Plane-wave PAW DFT in VASP 6.6.1, with the potentials In_d, Ga_d_GW, Zn, O and H, at 450 eV, in a periodic amorphous cell of about 72 metal atoms, made self-consistent at the one k-point (¼, ¼, ¼). Each run begins with a rough one in PBEsol, which in a charged cell gives a BRMIX warning, as it starts from neutral atoms. Every run is a single point at a structure that r²SCAN relaxed in our DFT code, in a cell that a learned potential had quenched. A defect's structure is a minimum from a search about one site. It needn't be the lowest there, nor its charge the stable one. The cell has one defect for about 100 O, and a uniform background cancels any charge. Its O are matched to the perfect film's by the least movement, which also names any vacant site, and a distance from the defect is from the nearest of that site and its H. r²SCAN and LAK are meta-GGAs, and HSE06 is a screened hybrid. A quadrupole coupling, as NMR sees it, is C_Q = eQV_zz/h, where V_zz is the largest principal value in size of the electric field gradient at the nucleus, with the atoms at rest and no spin. η is that tensor's asymmetry, from 0 to 1, and near 1 the sign of C_Q means little. Q is 2.85783 for ²H, −25.58 for ¹⁷O, 772 for ¹¹⁵In, 107 for ⁷¹Ga and 122 for ⁶⁷Zn, in mb (Pyykkö, Mol. Phys. 116, 1328, 2018), the last good to 8%. The cores are frozen, so their polarisation is left out. The atoms described are any H, any hydroxyl's O, the nearest metal to any H on metal and, where electrons are trapped, the nearby metal or pair of metals whose spheres gain most s electrons in r²SCAN. Beside an H, those must also match the metals that hold the electrons in our DFT code. If that leaves no O or no metal, the most changed one is added, which is that within 4 Å whose 1s level the defect moves most, up or down. In, Ga and Zn count as bonded to O within 2.65, 2.35 and 2.5 Å, and to H within 2.45, 2.2 and 2.25, and H to O within 1.3.", "film's_making": "The film is modelled by 7 cubic, periodic and stoichiometric cells of 161 atoms, with no surface and no hydrogen of their own. A learned potential cooled each from a melt, at 10 K/ps from 1,900 to 700 K, at no pressure. 1 more of this film's cells was dropped for beginning to crystallise. r²SCAN relaxed the cells to zero pressure, though a cube keeps a shear stress of about 1 GPa, and aged them: it put a vacancy (neutral, and +2) or a proton at each O, or a hydride beside each metal atom, relaxed, undid that and relaxed again, and kept any form that was over 0.04 eV lower with no O–O or metal–metal bond. A wider search can still find lower ones. A sputtered or ALD film isn't made so, and its structure may differ.", "known_errors": "Against PySCF's r²SCAN with all electrons in 11 small molecules, the gradients at In, Ga and Zn were on average 10 to 12% too small with the usual potentials, and 2 to 4% with semicore ones, which free the next s and p shells. With either they were about 4% too small at O, and 3% too large at H. In four cells of amorphous InGaZnO₄, semicore potentials raised In's by 10%, Ga's by 9% and Zn's by 4%. No value here is corrected for that. In five defects' cells with the usual potentials, a cutoff of 600 eV or four k-points moved an element's in r²SCAN by under 1% on average. No larger cell was tried, and no second code has repeated a film.", "lab_check": "Against seven measured couplings of Zn, Ga and O in crystalline oxides and hydroxides, r²SCAN's median miss was 20%, which misses our bar of 15%, LAK's 20% and HSE06's 18%. r²SCAN's were 20 to 26% too small at three Ga, 43% at the one Zn, and up to 17% too large at three O. With semicore potentials, which we tried afterwards, its median miss was 18%. We found none at In or H, or in a film.", "series": "Quadrupole couplings: single H atoms in oxygen vacancies in amorphous In–Ga–Zn oxide (In:Ga:Zn = 2:1:2)", "cell": {"name": "cell 4, site 146, from a later search", "atoms_with_no_defect": "In28 Ga14 Zn28 O91", "side_Å": 12.72, "film's_density_g/cm³": 6.03}, "charge": "−1", "hydrogen_is": "H on metal", "metals_about_the_vacant_site_in_the_perfect_film": "InGaZn", "atoms_within_4_Å_of_the_defect_or_described_below,_by_their_numbers_in_this_cell,_xyz_in_Å": "the vacant site: -1.21 -0.53 0.16; H 160: 0.00 0.00 0.00; Ga 40: -1.56 0.79 -0.54; Zn 62: 0.13 -0.53 1.51; In 2: -3.07 -1.32 -0.01; O 118: -0.61 1.18 -2.10; O 80: 2.05 0.41 1.44; Ga 28: 2.40 1.21 -0.22; O 95: -1.36 2.27 0.66; O 139: 0.08 -2.42 1.84; O 83: 2.34 0.15 -1.72; O 99: -2.39 -3.33 0.13; Zn 45: 0.72 0.03 -2.95; O 84: -0.37 0.56 3.07; O 157: -3.34 1.40 -1.23; O 121: 1.24 -2.80 -0.96; O 143: 1.51 2.81 -0.59; Zn 66: -1.77 -3.27 2.09; O 122: -3.79 -1.55 -1.95; Zn 55: 0.32 3.38 0.82; O 135: -3.57 1.02 2.26; Zn 42: 2.85 -1.65 -1.27; Zn 51: -4.22 1.59 0.56; In 27: -1.85 2.09 2.74; Ga 34: 1.07 -3.53 0.68; O 88: -2.82 -2.23 3.28; In 6: 1.66 1.59 3.18; Zn 56: 3.30 -1.17 1.81; Zn 65: -1.19 -4.29 -1.08; O 114: -4.95 -1.70 0.90", "about_this_form": ["In r²SCAN this form's highest filled level lies over the conduction edge or within 0.3 eV of it, so in a larger cell the band may take its electrons.", "Its H is bonded as at charge +1, and metals nearby trap the two further electrons. Except in Ga-rich films with no In, such forms nearly always lie over their site's form at +1 in HSE06, even with the Fermi level at the conduction edge."], "nuclei": [{"nucleus": "²H of atom 160", "is": "an H on metal", "neighbours_(and_how_many_O_each_metal_has)": "Zn at 1.61 Å (3 O), Ga at 1.84 Å (3 O); nearest O at 2.48 and 2.54 Å", "C_Q_MHz": {"r²SCAN": 0.062, "LAK": 0.064, "HSE06": 0.063}, "η": {"r²SCAN": 0.41, "LAK": 0.41, "HSE06": 0.42}}, {"nucleus": "¹⁷O of atom 83", "is": "the most changed O within 4 Å", "neighbours_(and_how_many_O_each_metal_has)": "Ga at 1.84 Å (4 O), Zn at 1.92 Å (4 O), Zn at 2.04 Å (4 O), Zn at 2.39 Å (4 O)", "from_the_defect_Å": 2.91, "in_the_perfect_film": "Ga at 1.80 Å (4 O), Zn at 1.89 Å (4 O), Zn at 1.94 Å (4 O)", "moved_from_there_Å": 0.3, "in_the_perfect_film_in_r²SCAN": {"C_Q_MHz": 4.88, "η": 0.93}, "C_Q_MHz": {"r²SCAN": -3.6, "LAK": -3.5, "HSE06": -3.73}, "η": {"r²SCAN": 0.42, "LAK": 0.38, "HSE06": 0.44}}, {"nucleus": "⁶⁷Zn of atom 62", "is": "the nearest metal to an H on metal", "neighbours": "O at 1.92, 1.97 and 2.14 Å; H at 1.61 Å; nearest metal Ga at 2.97 Å", "from_the_defect_Å": 1.61, "in_the_perfect_film": "O at 1.90, 1.92, 1.96 and 2.12 Å; nearest metal In at 3.13 Å", "moved_from_there_Å": 0.23, "in_the_perfect_film_in_r²SCAN": {"C_Q_MHz": 22.0, "η": 0.35}, "C_Q_MHz": {"r²SCAN": 28.1, "LAK": 28.8, "HSE06": 28.7}, "η": {"r²SCAN": 0.35, "LAK": 0.37, "HSE06": 0.38}}, {"nucleus": "¹¹⁵In of atom 2", "is": "a metal with a share of the trapped electrons", "neighbours": "O at 2.08, 2.12 and 2.13 Å; nearest metal Ga at 2.65 Å", "from_the_defect_Å": 2.03, "in_the_perfect_film": "O at 2.04, 2.08, 2.09, 2.11 and 2.37 Å; nearest metal Ga at 2.99 Å", "moved_from_there_Å": 0.09, "s_electrons_gained_in_r²SCAN": 0.19, "in_the_perfect_film_in_r²SCAN": {"C_Q_MHz": -126, "η": 0.3}, "C_Q_MHz": {"r²SCAN": -311, "LAK": -329, "HSE06": -340}, "η": {"r²SCAN": 0.13, "LAK": 0.13, "HSE06": 0.13}}], "other_atoms_within_4_Å": {"columns": "the atom (and its neighbours), its distance from the defect in Å, C_Q in MHz in the perfect film in r²SCAN, the same here in r²SCAN, LAK and HSE06, and η here in r²SCAN", "rows": ["Ga 40 (3 O and 1 H, was 4 O) 1.54 -12.4 -10.9 -12.0 -11.7 0.12", "O 118 (InGaZn, was InGaZn2) 2.48 3.52 4.20 3.91 4.38 0.35", "O 80 (InGaZn2) 2.54 1.87 3.19 3.10 3.35 0.69", "Ga 28 (4 O) 2.69 -14.9 11.0 11.1 11.5 0.64", "O 95 (InGaZn2) 2.72 -2.96 -2.56 -2.42 -2.70 0.51", "O 139 (InGaZn2) 2.83 -1.43 1.72 1.66 1.74 0.83", "O 99 (In2Zn2) 3.04 -1.83 2.04 1.98 2.06 0.95", "Zn 45 (4 O) 3.04 -16.4 15.1 15.4 15.3 0.43", "O 84 (In2Zn2) 3.14 1.65 1.98 1.83 2.06 0.78", "O 157 (InGaZn, was In2GaZn) 3.20 2.37 2.75 2.63 2.84 0.46", "O 121 (Ga2Zn) 3.21 -4.54 -4.23 -4.05 -4.36 0.93", "O 143 (GaZn3) 3.24 3.02 3.32 3.17 3.39 0.35", "Zn 66 (5 O) 3.39 15.0 -15.5 -15.7 -16.1 0.97", "O 122 (In3) 3.48 3.59 3.90 3.43 4.19 0.60", "Zn 55 (4 O) 3.50 17.1 -16.1 -16.4 -16.8 0.58", "O 135 (InZn2) 3.53 4.26 4.71 4.42 4.91 0.37", "Zn 42 (4 O) 3.53 22.0 21.1 21.4 21.5 0.12", "Zn 51 (4 O) 3.71 19.9 22.1 22.7 22.7 0.54", "In 27 (6 O) 3.73 156 180 177 188 0.73", "Ga 34 (4 O) 3.75 -21.2 -20.1 -20.0 -21.1 0.05", "O 88 (InZn2) 3.91 3.91 3.88 3.57 4.06 0.69", "In 6 (5 O) 3.93 85 79 77 83 0.72", "Zn 56 (4 O) 3.94 -24.8 -24.1 -24.4 -25.5 0.35", "Zn 65 (4 O) 3.95 -23.7 -24.7 -25.0 -26.1 0.36", "O 114 (In2Zn) 3.99 5.87 4.90 4.50 5.17 0.77"]}, "run_times": ["r²SCAN ground state, with core levels and field gradients, in VASP, 2 runs (161 atoms): 536 to 863 s each on 16 vCPUs (Intel Xeon).", "LAK ground state, with core levels and field gradients, in VASP (161 atoms): 915 s on 16 vCPUs (AMD EPYC).", "HSE06 ground state, with core levels and field gradients, in VASP (161 atoms): 2,482 s on 16 vCPUs (AMD EPYC)."]}